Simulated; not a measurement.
{"formula": "Mg4MnTe5", "space_group": "I-4", "property": "lattice thermal conductivity", "of": {"temperature_K": 300}, "method": {"name": "the phonons' Boltzmann equation with three-phonon, four-phonon and isotope scattering but none by spins, and wave-like tunnelling between branches, on forces from r²SCAN+rVV10", "program": "The DFT code, phono3py 4.13 and FourPhonon 1.3, with our own scripts for the force constants", "known_error": "In our test of r²SCAN near 300 K on 44 crystals that are bonded in three dimensions, it lay typically 13% above single crystals' measured values and 50% above polycrystals', and one in ten was off by a factor of 2. None of those was a metal or a magnet, or held hydrogen."}, "notes": ["The conductivity is a mean over directions, for the perfect lattice as it is at 0 K, whether or not that survives to this temperature.", "The force constants were fitted to the forces in 70 randomly displaced supercells, with Born charges found by perturbation theory with PBEsol+U, on the crystal as relaxed in that, with a U of 3.9 eV on Mn.", "The forces are those of the antiferromagnetic state that was calculated, at 0 K. Heat that the spins carry is left out, and so is their scattering of phonons. That scattering would lower the lattice's part, above all where the spins are disordered. In our test at 300 K, MnF₂, MnO and MnTe, and NiO and Fe₂O₃ with a U, came out at 0.7 to 1.4 times their measured conductivities, but Cr₂O₃ at 3.4 times.", "The strongest bonds set the cubic forces' share, which says little of a loosely held atom.", "The carriers' medians are weighted by the heat that each mode carries, and that of the free path needn't be the product of the other two. These medians follow whichever modes still carry the heat, so more scattering can raise them.", "Branches are counted from the lowest at each wavevector.", "The phonons' mesh has 882 wavevectors, and a listed mode's share of the heat is that of all its equivalent wavevectors together. The modes nearest Γ also stand for the longer waves that the mesh misses, so their shares, and those of the lowest frequencies, depend on the mesh. The four-phonon rates are sampled at random, so the lifetime and share of a mode that is scattered mostly that way can be far off.", "Tunnelling between branches is in the conductivity, and is left out of the shares of the heat and of the medians.", "The crystal is taken as perfectly ordered, and any mixing of its elements on one kind of site, as in a solid solution, would usually lower the conductivity, and greatly if their masses differ widely.", "An element's sites are numbered in the order in which the structure lists them.", "The heat capacity and the diffusivity too are the vibrations' alone.", "Wavevectors q are in the reciprocal axes of the conventional cell.", "The values leave out spin–orbit coupling.", "The remaining notes are on the crystal's structure and ground state.", "Without a U, the gap in r²SCAN+rVV10 of a compound with moments on an open d shell can be several times too narrow.", "With spin–orbit coupling a gap in r²SCAN+rVV10 is usually too narrow, so it needn't be nearer the real one than the gap without.", "r²SCAN+rVV10 can choose the wrong magnetic order, or give one to a crystal that really has none."], "caution": "The crystal's structure or ground state is in some doubt; see the notes after the results.", "values": {"conductivity_W_per_m_K": 11, "conductivity_by_axis_W_per_m_K": {"a": 11, "b": 11, "c": 11}, "isotopically_pure_conductivity_W_per_m_K": 12, "conductivity_in_100_nm_grains_W_per_m_K": 4.4, "conductivity_by_axis_within_one_100_nm_grain_W_per_m_K": {"a": 4.4, "b": 4.4, "c": 4.3}, "frequency_below_which_heat_is_carried_in_100_nm_grains_cm-1": {"50%": 45, "90%": 83}, "percent_of_heat_by_the_lowest_three_branches_in_100_nm_grains": 51, "lattice_thermal_diffusivity_mm2_per_s": 9.4, "isochoric_heat_capacity_MJ_per_m3_K": 1.19, "heat_carriers": {"median_free_path_nm": 210, "median_speed_km_per_s": 2.0, "median_lifetime_ps": 110, "percent_of_heat_capacity_that_carries_half_the_heat": 0.86}, "frequency_below_which_heat_is_carried_cm-1": {"50%": 29, "90%": 65}, "percent_of_heat_by_frequency_cm-1": {"0 to 10": 6, "10 to 20": 21, "20 to 30": 25, "30 to 40": 19, "40 to 50": 10, "50 to 60": 7, "60 to 70": 5, "70 to 80": 2, "80 to 90": 2, "over 90": 3}, "percent_of_heat_by_branch": {"1": 22, "2": 28, "3": 26, "4": 3, "5": 2, "6": 2, "7 to 30": 16}, "modes_that_carry_the_most_heat": [{"branch": 3, "at": "q = (1/7, 0, 1/9)", "equivalent_wavevectors": 8, "frequency_cm-1": 29, "speed_km_per_s": 3.8, "lifetime_ps": 270, "percent_of_heat": 6.7}, {"branch": 3, "at": "q = (1/7, 0, 0)", "equivalent_wavevectors": 4, "frequency_cm-1": 17, "speed_km_per_s": 3.7, "lifetime_ps": 390, "percent_of_heat": 4.4}, {"branch": 2, "at": "q = (1/7, 0, 0)", "equivalent_wavevectors": 4, "frequency_cm-1": 9, "speed_km_per_s": 2.1, "lifetime_ps": 920, "percent_of_heat": 3.5}, {"branch": 3, "at": "q = (1/7, 1/7, 0)", "equivalent_wavevectors": 4, "frequency_cm-1": 25, "speed_km_per_s": 3.7, "lifetime_ps": 310, "percent_of_heat": 3.2}, {"branch": 3, "at": "q = (1/7, 1/7, 1/9)", "equivalent_wavevectors": 8, "frequency_cm-1": 35, "speed_km_per_s": 3.8, "lifetime_ps": 140, "percent_of_heat": 3.0}, {"branch": 2, "at": "q = (1/7, 0, 1/9)", "equivalent_wavevectors": 8, "frequency_cm-1": 16, "speed_km_per_s": 2.4, "lifetime_ps": 290, "percent_of_heat": 2.9}, {"branch": 1, "at": "q = (1/7, 0, 0)", "equivalent_wavevectors": 4, "frequency_cm-1": 8, "speed_km_per_s": 2.1, "lifetime_ps": 680, "percent_of_heat": 2.5}, {"branch": 2, "at": "q = (0, 0, 1/9)", "equivalent_wavevectors": 2, "frequency_cm-1": 12, "speed_km_per_s": 2.0, "lifetime_ps": 790, "percent_of_heat": 1.8}], "heat_capacity_weighted_anharmonic_linewidth_percent_of_frequency": 1.0, "cubic_forces_at_classical_thermal_displacements_percent_of_harmonic": 23, "four_phonon_percent_of_heat_carrying_phonons_scattering": 19, "tunnelling_percent_of_conductivity": 1}, "structure": {"cell": {"a": 10.139, "c": 6.414}, "sites": [["Mg", "8g", 0.1003, 0.299, 0.4995], ["Mn", "2a", 0, 0, 0], ["Te", "2c", 0, 0.5, 0.25], ["Te", "8g", 0.0981, 0.8026, 0.7545]], "relaxed_in": "r²SCAN+rVV10", "starting_structure": "a calculated one, made by putting other elements into a structure from the Materials Project or the Crystallography Open Database and relaxing it with the learned potential PET-OMat"}, "ground_state": {"method": "r²SCAN+rVV10", "program": "dft", "energy_above_hull_meV_per_atom": 11, "magnetic_order": "antiferromagnetic"}, "notes_on_the_results": {"notes": ["The conductivity would be 26% higher without four-phonon scattering, and unchanged in the relaxation-time approximation.", "Our own correction for the longest sound waves, which phono3py's mesh samples poorly, gives 14% of the conductivity.", "The grains' walls are taken to scatter every phonon. The conductivity in grains includes 0.13 W/(m K) of tunnelling, which was calculated again with the walls' scattering added to the modes' widths. The values by axis within one grain include tunnelling.", "By the fitted force constants, the lowest optical mode at Γ is 59 cm⁻¹, moving the atoms mostly perpendicular to c, with 76% of its kinetic energy on Te (55% on Te2 and 20% on Te1) and 15% on Mn; and the lowest mode of the waves that double the cell, at q = (1/2, 1/2, 0), is 35 cm⁻¹, moving the atoms mostly perpendicular to c, with 78% of its kinetic energy on Te (77% on Te2) and 14% on Mn. Under 40 cm⁻¹ the fit can be off by tens of cm⁻¹, and can hide a weak instability. A mode can be low because its atoms are heavy, so these shares needn't show which atom is held most loosely.", "A separate calculation of its harmonic spectrum, by frozen waves, found no imaginary mode at its own wavevectors.", "The remaining notes are on the crystal's structure and ground state.", "The ground state's band edges weren't searched for again with spin–orbit coupling, so its gap with that may be too wide."]}, "run_times": {"this_property": ["Drawing of randomly displaced supercells: 1 s on 4 vCPUs (AMD EPYC).", "r²SCAN+rVV10 single point, 74 runs (spin-polarised): from 26 s (60 atoms, 4 k-points) to 2.7 min (100 atoms, 9 k-points) on 16 vCPUs (AMD EPYC), summing to 71 min.", "PBEsol+U single point, 2 runs (20 atoms, spin-polarised): 18 s (16 k-points) and 38 s (54 k-points) on 4 vCPUs (AMD EPYC).", "PBEsol+U relaxation (20 atoms, 16 k-points, spin-polarised, 4 steps): 13 s on 16 vCPUs (AMD EPYC).", "PBEsol+U single point with band energies, 2 runs (20 atoms, 54 k-points, spin-polarised): 14 s (bands at 3 k-points) and 33 s (bands at 27 k-points) on 16 vCPUs (AMD EPYC).", "PBEsol+U DFPT permittivity and Born charges with their ground state (20 atoms, 24 k-points, further k-points of its own for the field's response, spin-polarised): 62 s on 16 vCPUs (AMD EPYC).", "phono3py and FourPhonon, phonon Boltzmann transport with three-phonon scattering and randomly sampled four-phonon processes, after a fit of force constants to given forces (10 atoms, 882 three-phonon q-points): 3.5 min on 16 vCPUs (Intel Xeon).", "Together these used 20 vCPU-hours."]}}